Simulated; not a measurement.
{"formula": "Sr3Si2P4", "space_group": "C2/c", "property": "refractive index and optical absorption", "method": {"name": "r²SCAN+rVV10 by independent particles, moved to HSE06's gap, without excitons, local fields, phonons or spin–orbit coupling", "program": "dft", "known_error": "In our tests on 54 crystals with direct gaps over 1.2 eV, it missed the refractive index measured below the gap by 3% on average, while Abbe numbers were about a quarter too high, and absorption near the edge was often only half the measured."}, "notes": ["The onsets share the error of HSE06's gap. In our tests on 150 semiconductors to which it gave 1 to 4 eV, HSE06 missed the measured gap by 0.3 eV on average, and was up to about 1 eV too narrow in ionic ones.", "The remaining notes are on the crystal's structure and ground state.", "The gap in r²SCAN+rVV10 is typically 20 to 30% too narrow, by our tests."], "caution": "Some of these results are doubtful; see the notes after them.", "structure": {"cell": {"a": 9.009, "b": 16.35, "c": 7.184, "beta": 122.34}, "sites": [["Sr", "4e", 0, 0.0575, 0.25], ["Sr", "4e", 0, 0.5646, 0.25], ["Sr", "4e", 0, 0.8118, 0.25], ["Si", "8f", 0.1542, 0.32, 0.3462], ["P", "8f", 0.2451, 0.4307, 0.2546], ["P", "8f", 0.2467, 0.1973, 0.2867]], "relaxed_in": "r²SCAN+rVV10", "starting_structure": "a guess, made by putting other elements into another crystal's structure, and relaxing or resizing it with learned potentials"}, "values": {"refractive_index_at_long_wavelengths": 2.8, "electronic_permittivity": 7.82, "refractive_index_at_589_nm": 3.34, "refractive_index_at_589_nm_by_polarisation": {"nearly perpendicular to the bc plane": 3.22, "at 5° from c": 3.22, "along b": 3.57}, "birefringence_at_long_wavelengths": 0.167, "birefringence_at_589_nm": 0.345, "abbe_number": null, "onset_of_direct_absorption_at_1_per_μm_eV": 2.0, "onset_above_band_gap_eV": 0.44, "onset_of_direct_absorption_at_10_per_μm_eV": 2.47, "direct_absorption_at_589_nm_per_μm": 4.0, "efficiency_of_an_ideal_solar_cell_0.5_μm_thick_by_direct_absorption_percent": 17.0}, "ground_state": {"method": "r²SCAN+rVV10", "program": "dft", "energy_above_hull_meV_per_atom": 0, "magnetic_order": "none"}, "notes_on_the_results": {"notes": ["Every transition is moved up by 0.41 eV, which makes the least direct gap 1.78 eV, as in HSE06. The band gap in HSE06 is 1.56 eV, and without phonons nothing is absorbed between the two.", "The transition across r²SCAN+rVV10's least direct gap, at Γ, is forbidden or nearly so: its Kane energy 2|p|²/m is under 0.01 eV. The first transition at that point whose mean Kane energy is 1 eV or more lies 1.70 eV higher.", "Some polarisation reaches 1 per μm at 1.97 eV, and at 2.08 eV all of them do, a spread of 0.11 eV. The first polarisation lies at 14° from a and the last at 18° from c, 62° apart.", "Up to 9 eV, the mean ε₂, smoothed, has a peak of 12 at 4.9 eV.", "Light of 589 nm lies above the direct gap, so the index there is the real part of a complex one, which we haven't tested and which can change fast with the wavelength. The mean index rises by 0.2211 from 656 to 486 nm, for an Abbe number of 10.6, which doesn't count, since the crystal absorbs at or near those wavelengths.", "Sunlight (AM1.5G) offers 27.0 mA/cm² above the band gap of 1.56 eV, of which a film 500 nm thick on a mirror, with no reflection at its front, absorbs 14.9 by direct transitions. With only the radiative loss of a perfect absorber with that gap, a film's efficiency would be 17.0%."]}, "run_times": {"this_property": ["HSE06 single point with band energies (18 atoms, 36 k-points, bands at 7 k-points): 21 s on 32 vCPUs (AMD EPYC).", "r²SCAN+rVV10 single point with independent-particle optics, 2 runs (18 atoms, 36 k-points): 39 s (1 k-point for the optics, 57 empty bands) and 18 min (112 empty bands) on 4 vCPUs (AMD EPYC).", "Together these used 84 vCPU-minutes."]}}